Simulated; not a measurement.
{"formula": "Cu2CoB2O6", "space_group": "P2_1/c", "property": "electric field gradients and quadrupole couplings", "method": {"name": "r²SCAN+U (U = 3 eV on Cu and 2.3 eV on Co)", "program": "dft", "known_error": "In our tests on 74 crystals, none a known magnet or with a U, 83 quadrupole couplings lay typically 10% from the measured ones, but small ones can be far off, and in four salts with nearly degenerate d orbitals Fe's Mössbauer splittings were mostly 1.6 to 3 times too large."}, "notes": ["The gradients are for atoms at rest. Vzz is the tensor's principal value of largest size. A coupling is the size of eQVzz/h, for the isotope's tabulated quadrupole moment Q (Stone, IAEA, INDC(NDS)-0833, 2021). A site's number counts its element's sites in the structure's order.", "The gradients are those of the magnetic state, whose order, uneven filling of the orbitals or slight distortion can give a site a gradient or an asymmetry that the structure's symmetry forbids. Where it makes a site's atoms differ, the largest is given. An NQR line leaves out the hyperfine field of that order, which would split it.", "The remaining notes are on the crystal's structure and ground state.", "In our tests on ten oxides and oxychlorides of divalent Cu, the gap in r²SCAN with a U missed measured ones by 0.4 eV on average, and was from 1.0 too narrow to 0.4 too wide.", "r²SCAN+U can choose the wrong magnetic order, or give one to a crystal that really has none.", "Where Cu is beyond divalent, the gap and the moments can be false: r²SCAN with a U gave both to LaCuO₃, whose films are paramagnetic metals (Wang et al., arXiv:2504.07369, 2025)."], "caution": "Some of these results are doubtful; see the notes after them.", "values": {"sites": {"Cu1": {"Vzz_1e21_V_per_m2": -13.1, "asymmetry": 0.35, "Vzz_axis": "at 87° to its shortest bond (to O)", "isotope": "63Cu", "quadrupole_coupling_size_MHz": 69.5, "highest_NQR_line_MHz": 35.5}, "Cu2": {"Vzz_1e21_V_per_m2": -12.5, "asymmetry": 0.11, "Vzz_axis": "at 87° to its shortest bond (to O)", "isotope": "63Cu", "quadrupole_coupling_size_MHz": 66.7, "highest_NQR_line_MHz": 33.4}, "Co": {"Vzz_1e21_V_per_m2": 10.0, "asymmetry": 0.36, "isotope": "59Co", "quadrupole_coupling_size_MHz": 102, "highest_NQR_line_MHz": 21.5}, "B1": {"Vzz_1e21_V_per_m2": 2.49, "asymmetry": 0.47, "isotope": "11B", "quadrupole_coupling_size_MHz": 2.44, "highest_NQR_line_MHz": 1.26}, "B2": {"Vzz_1e21_V_per_m2": 2.46, "asymmetry": 0.63, "isotope": "11B", "quadrupole_coupling_size_MHz": 2.42, "highest_NQR_line_MHz": 1.29}, "O1": {"Vzz_1e21_V_per_m2": -3.42, "asymmetry": 0.92, "isotope": "17O", "quadrupole_coupling_size_MHz": 2.12, "highest_NQR_line_MHz": 0.567}, "O2": {"Vzz_1e21_V_per_m2": 4.42, "asymmetry": 0.87, "isotope": "17O", "quadrupole_coupling_size_MHz": 2.74, "highest_NQR_line_MHz": 0.739}, "O3": {"Vzz_1e21_V_per_m2": 4.87, "asymmetry": 0.44, "isotope": "17O", "quadrupole_coupling_size_MHz": 3.01, "highest_NQR_line_MHz": 0.873}, "O4": {"Vzz_1e21_V_per_m2": 5.03, "asymmetry": 0.52, "isotope": "17O", "quadrupole_coupling_size_MHz": 3.11, "highest_NQR_line_MHz": 0.892}, "O5": {"Vzz_1e21_V_per_m2": 5.26, "asymmetry": 0.53, "isotope": "17O", "quadrupole_coupling_size_MHz": 3.26, "highest_NQR_line_MHz": 0.932}, "O6": {"Vzz_1e21_V_per_m2": 7.68, "asymmetry": 0.22, "isotope": "17O", "quadrupole_coupling_size_MHz": 4.76, "highest_NQR_line_MHz": 1.41}}}, "structure": {"cell": {"a": 3.235, "b": 14.884, "c": 9.107, "beta": 93.31}, "sites": [["Cu", "4e", 0.1718, 0.2418, 0.1211], ["Cu", "4e", 0.1872, 0.0434, 0.6375], ["Co", "4e", 0.318, 0.6362, 0.626], ["B", "4e", 0.3117, 0.6521, 0.0952], ["B", "4e", 0.3657, 0.0807, 0.1647], ["O", "4e", 0.1658, 0.1558, 0.7384], ["O", "4e", 0.1933, 0.1169, 0.0377], ["O", "4e", 0.1803, 0.573, 0.0362], ["O", "4e", 0.2697, 0.7329, 0.0283], ["O", "4e", 0.4134, 0.5051, 0.7033], ["O", "4e", 0.4922, 0.1523, 0.2626]], "relaxed_in": "r²SCAN+U (U = 3 eV on Cu and 2.3 eV on Co)", "starting_structure": "a measured one from the Crystallography Open Database"}, "ground_state": {"method": "r²SCAN+U", "program": "dft", "energy_above_hull_meV_per_atom": 33, "magnetic_order": "antiferromagnetic"}, "notes_on_the_results": {"notes": ["By Löwdin's projections, Cu1's d orbitals hold 9.29 electrons, and dxy + dx²−y² − (dxz + dyz)/2 − dz² is −0.62, with z along the axis of Vzz; Cu2's d orbitals hold 9.27 electrons, and dxy + dx²−y² − (dxz + dyz)/2 − dz² is −0.64, with z along the axis of Vzz. These counts move charge from anions to cations, so they compare only between sites with like neighbours, and to about 0.03 electron. A positive imbalance makes Vzz more positive, but uneven p orbitals, which aren't counted, often outweigh it.", "Where the asymmetry is near 1, Vzz's sign and axis say little.", "The remaining notes are on the crystal's structure and ground state.", "The electrons with a U may settle in several states, and this is the lowest that a search found in this cell."]}, "run_times": {"this_property": ["r²SCAN+U single point with electric field gradients (44 atoms, 96 k-points, spin-polarised): 2.2 min on 16 vCPUs (AMD EPYC).", "r²SCAN+U single point (44 atoms, 96 k-points, spin-polarised): 3.2 min on 16 vCPUs (AMD EPYC).", "Together these used 86 vCPU-minutes."]}}